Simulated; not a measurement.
{"formula": "Cs8Ga11Cl", "space_group": "R-3c", "property": "band gap", "method": {"name": "HSE06, without phonons or spin–orbit coupling, but for the values that name the coupling", "program": "dft", "known_error": "In our tests on 150 semiconductors to which it gave 1 to 4 eV, HSE06 missed the measured gap by 0.3 eV on average, and was up to about 1 eV too narrow in ionic ones."}, "notes": ["Coordinates of k are in the reciprocal axes of the conventional cell."], "structure": {"cell": {"a": 10.023, "c": 50.718}, "sites": [["Cs", "12c", 0, 0, 0.0743], ["Cs", "36f", 0.0277, 0.4058, 0.3107], ["Ga", "12c", 0, 0, 0.2064], ["Ga", "18e", 0.1848, 0, 0.25], ["Ga", "36f", 0.0013, 0.2506, 0.7233], ["Cl", "6b", 0, 0, 0]], "relaxed_in": "r²SCAN", "starting_structure": "a calculated one from the Materials Project"}, "values": {"band_gap_eV": 1.26, "gap_type": "indirect", "valence_top_at": "zone-boundary point k = (0, 0, 1.5)", "conduction_bottom_at": "zone-boundary point k = (0, 0.5, 1)", "least_direct_gap_eV": 1.36, "least_direct_gap_at": "zone-boundary point k = (0, 0.5, 1)", "band_gap_with_spin_orbit_eV": 1.25}, "ground_state": {"method": "r²SCAN", "program": "dft", "energy_above_hull_meV_per_atom": 0, "band_gap_eV": 1.11, "magnetic_order": "none"}, "notes_on_the_results": {"notes": ["The gap with spin–orbit coupling is HSE06's, less the 0.01 eV that the coupling takes from the gap in r²SCAN on this structure."]}, "run_times": {"this_property": ["HSE06 single point with band energies (40 atoms, 4 k-points, bands at 2 k-points): 45 s on 32 vCPUs (AMD EPYC).", "r²SCAN+SOC single point with band energies (40 atoms, 16 k-points, with a search for the band edges over many further k-points): 50 s on 16 vCPUs (AMD EPYC).", "Together these used 37 vCPU-minutes.", "Of these, the runs added for a study of the band edges with spin–orbit coupling (methods run: r²SCAN+SOC) used 13 vCPU-minutes.", "A calculation may also rest on runs that weren't added for it."]}}